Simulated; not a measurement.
{"formula": "KAg3Cl4", "space_group": "I-42m", "property": "orbital make-up of the electronic states", "method": {"name": "r²SCAN+rVV10, with Löwdin's projections of the states", "program": "our DFT code", "known_error": "In our tests on 61 crystals, our DFT code and VASP agreed within 0.05 eV on a centre and 1 point on a share nine times in ten, but another choice of orbitals often changes a share by 10 to 60% of itself, and typically moves a centre by 0.1 eV, or by 0.3 for an early metal's d and 0.7 for a metal's p."}, "notes": ["Our DFT code projects the states on free atoms' orbitals, made orthogonal by Löwdin's method, and our own script averages over energy, so counts and shares are approximate.", "A shell's centre is the mean energy of the middle 80% of its filled states, over all its element's atoms, and its marks are the means around their 10% and 90% points. Its count includes its share of the bonds, so a formally empty shell has one too.", "Energies are from the valence-band top, and states are counted down to −12 eV, or −17 for K 3p and Cl 3p. A shell may have gaps between its marks, so its centre is a mean and needn't be a level. Weight in a distant band can pull a mark far out, and the centre too.", "The shares of the highest filled and the lowest empty state are means over any states that are degenerate with them. Those within 0.3 eV can differ, since a flatter band nearby can outweigh that state.", "The remaining notes are on the crystal's structure and ground state.", "r²SCAN+rVV10 puts Cu's and Ag's filled d levels too high, so such a compound's gap is typically 1 to 2 eV too narrow, and can close."], "caution": "Some of these results are doubtful; see the notes after them.", "values": {"filled_shells": {"K 3p": {"electrons_per_atom": 6.0, "centre_eV": -12.92, "lower_mark_eV": -13.0, "upper_mark_eV": -12.9}, "Ag 4d": {"electrons_per_atom": 9.9, "centre_eV": -2.6, "lower_mark_eV": -4.3, "upper_mark_eV": -1.2}, "Cl 3p": {"electrons_per_atom": 5.6, "centre_eV": -3.32, "lower_mark_eV": -4.8, "upper_mark_eV": -1.1}}, "shares_within_0.3_eV_of_the_valence_band_top_percent": {"Cl 3p": 49, "Ag 4d": 48, "the rest": 3}, "shares_within_0.3_eV_of_the_conduction_band_bottom_percent": {"Cl 3p": 4, "Ag 4d": 3, "the rest": 93}, "shares_of_the_highest_filled_state_percent": {"Cl 3p": 52, "Ag 4d": 47, "the rest": 1}, "shares_of_the_lowest_empty_state_percent": {"Ag 4d": 3, "the rest": 97}}, "structure": {"cell": {"a": 7.159, "c": 7.39}, "sites": [["K", "2a", 0, 0, 0], ["Ag", "2b", 0, 0, 0.5], ["Ag", "4d", 0, 0.5, 0.25], ["Cl", "8i", 0.22, 0.22, 0.3252]], "relaxed_in": "r²SCAN+rVV10", "starting_structure": "a calculated one from the Alexandria database"}, "ground_state": {"method": "r²SCAN+rVV10", "program": "our DFT code", "energy_above_hull_meV_per_atom": 43, "magnetic_order": "none"}, "notes_on_the_results": {"notes": ["The highest energy at which K 3p holds most of the states is −12.83 eV, and the next band begins 7.30 eV above that.", "The rest of the states lies in shells that aren't named, such as most elements' outer s, or in no orbital, as between the atoms. At the conduction-band bottom it is so large that the named shells are a poor description. Most metals' empty p shells aren't projected on, so their neighbours' counts and shares take in part of that weight."]}, "run_times": {"this_property": ["Our DFT code, r²SCAN+rVV10 single point with density of states (8 atoms, 5×5×5 k-mesh, 11×11×11 k-mesh for the density of states): 18 s on 16 vCPUs (Intel Xeon)."]}}